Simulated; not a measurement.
{"formula": "Sr2WN3", "space_group": "C2/c", "property": "plasma frequency and Fermi velocity", "method": {"name": "r²SCAN", "program": "The DFT code and BoltzTraP2 26.3.1", "known_error": "In our tests on 28 metals, its plasma frequencies missed the measured ones by 13% in the median and were mostly too high, most of all in the magnets Fe and FeSn, at 1.7 and 2.6 times the measured."}, "notes": ["BoltzTraP2 interpolated the bands from 3476 irreducible k-points. The sums over the Fermi surface are at 300 K, without spin–orbit coupling. The plasma frequency is Drude's, unscreened. All electrons are taken to have one mean free path λ, which isn't calculated. Correlations that make electrons heavier are left out."], "caution": "Some of these results are doubtful; see the notes after them.", "structure": {"cell": {"a": 5.6, "b": 11.315, "c": 12.586, "beta": 94.86}, "sites": [["Sr", "8f", 0.2252, 0.2019, 0.3542], ["Sr", "8f", 0.2369, 0.1128, 0.9275], ["W", "8f", 0.2175, 0.501, 0.3286], ["N", "4e", 0, 0.3808, 0.25], ["N", "4e", 0, 0.9934, 0.25], ["N", "8f", 0.2017, 0.3384, 0.8697], ["N", "8f", 0.2503, 0.0849, 0.5461]], "relaxed_in": "r²SCAN", "starting_structure": "a calculated one from the Alexandria database"}, "values": {"plasma_frequency_eV": 0.62, "rms_fermi_velocity_1e5_m_per_s": 1.18, "resistivity_times_mean_free_path_1e-16_ohm_m2": 171, "lowest_plasma_frequency_eV": 0.4, "highest_plasma_frequency_eV": 0.78, "resistivity_times_mean_free_path_along_best_axis_1e-16_ohm_m2": 115, "resistivity_times_mean_free_path_along_worst_axis_1e-16_ohm_m2": 370}, "ground_state": {"method": "r²SCAN", "program": "dft", "energy_above_hull_meV_per_atom": 78, "magnetic_order": "none"}, "notes_on_the_results": {"notes": ["The plasma frequency is 0.78 eV at 11° from the normal to the bc plane, 0.62 at 11° from c and 0.40 along b, with a root mean square of 0.62. On their own k-mesh, these sums have 0.17 states per eV and atom at the Fermi level.", "The resistivity times λ is 115 × 10⁻¹⁶ Ω m² at 16° from the normal to the bc plane, 164 at 16° from c and 370 along b, with a harmonic mean of 171.", "In this method it has few carriers, whose number rests on a slight overlap of the bands, so these figures are only rough.", "The remaining notes are on the crystal's structure and ground state.", "Another structure of this formula, one built by analogy with a form of Sr₂CrN₃, in space group P-1, lies 46 meV per atom below the crystal."]}, "run_times": {"this_property": ["r²SCAN single point with band energies, 11 runs (24 atoms, 147 k-points): from 12 s (bands at 64 k-points) to 69 s (bands at 1,208 k-points) on 16 vCPUs (AMD EPYC), summing to 6.8 min.", "BoltzTraP2, band interpolation and Boltzmann transport, 4 runs (24 atoms, 4 bands): from 2 s (167 irreducible k-points) to 6 s (1,208 irreducible k-points) on 4 vCPUs (AMD EPYC), summing to 13 s.", "BoltzTraP2, band interpolation and Boltzmann transport (24 atoms, 4 bands, 3,476 irreducible k-points): 30 s on 32 vCPUs (AMD EPYC).", "Together these used 2.1 vCPU-hours."]}}